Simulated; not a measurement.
{"formula": "Ba3In2O4S2", "space_group": "I4/mmm", "property": "spin–orbit splittings at the band edges", "method": {"name": "r²SCAN with spin–orbit coupling", "program": "dft", "known_error": "In our tests on 11 semiconductors with no atom heavier than tellurium, r²SCAN's split-off energies were typically 5% under the measured ones (in Carrier and Wei, arXiv:cond-mat/0403409), while its gaps are usually too narrow, and its spin splittings have had only one test against measurement (Sakano et al., arXiv:1205.3005)."}, "notes": ["The bands, and so the gap, were made self-consistent with spin–orbit coupling, with no atom moved.", "The crystal has an inversion, which with time reversal keeps every level twofold, so no band's spins are split.", "The remaining notes are on the crystal's structure and ground state.", "The gap of an oxide of Zn, Cd, In or tetravalent Sn in r²SCAN is often half the real one."], "values": {"r²SCAN_gap_without_the_coupling_eV": 0.72, "r²SCAN_gap_with_the_coupling_eV": 0.66, "valence_top_at": "Γ", "conduction_bottom_at": "Γ", "valence_spin_splitting_meV": 0, "valence_spin_splitting_coefficient_α_eV_Å": 0, "conduction_spin_splitting_meV": 0, "conduction_spin_splitting_coefficient_α_eV_Å": 0}, "structure": {"cell": {"a": 4.322, "c": 23.701}, "sites": [["Ba", "2a", 0, 0, 0], ["Ba", "4e", 0, 0, 0.1665], ["In", "4e", 0, 0, 0.4091], ["O", "8g", 0, 0.5, 0.0753], ["S", "4e", 0, 0, 0.3045]], "relaxed_in": "r²SCAN", "starting_structure": "a calculated one from the Alexandria database"}, "ground_state": {"method": "r²SCAN", "program": "dft", "energy_above_hull_meV_per_atom": 83, "magnetic_order": "none"}, "notes_on_the_results": {"notes": ["Without the coupling, neither edge is a threefold level that lies clear of the other bands, so no split-off energy is given."]}, "run_times": {"this_property": ["r²SCAN+SOC single point with band energies (11 atoms, 100 k-points, with a search for the band edges over many further k-points): 12 s on 16 vCPUs (AMD EPYC)."]}}